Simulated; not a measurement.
{"title": "The residual resistivity of HfN (rock salt) with Ti on sites of Hf, 12.0 for each 100 of all its sites, which is 24% of its Hf sites", "composition, at.%": {"Hf": 38.0, "N": 50.0, "Ti": 12.0}, "the perfect crystal": "HfN (rock salt), Fm-3m (225)", "series": ["The residual resistivity of HfN (rock salt) with Ti on sites of Hf", "The residual resistivity of HfN (rock salt) with defects, about 12 for each 100 of all the crystal's sites", "The residual resistivity of nitrides with Ti on sites of the other element, about 12 for each 100 of all the crystal's sites"], "method": "The Kubo–Greenwood formula, summed by our own script on the levels and velocities of plane-wave PAW DFT in VASP 6.6.1, in r²SCAN, PBEsol and LDA, all on structures that PBEsol relaxed at 520 eV on 2×2×2 k-points. Each method has one self-consistent run on each cell, on 8 other inequivalent k-points, at 400 eV, with a Gaussian smearing of 0.1 eV and the PBE PAW datasets N, Ti_pv and Hf_pv. The runs have no spin, and no moments were tried. A periodic cell conducts perfectly by itself, so each one's conductivity, as a mean over directions, was summed with an added scattering rate η of 0.1 to 0.5 eV (a Lorentzian's half width), and fitted to 1/(ρ + aη) + cη. The result is the cells' mean ρ, and the extrapolation is our own. The atoms are at rest, so it leaves out phonons, as well as grain boundaries, surfaces, spin–orbit coupling and localisation beyond the cell.", "structures found by": "Three supercells of different shapes each had 104 Hf and 104 N sites. In each, 25 random Hf atoms were replaced by Ti. Each cell was shaken and relaxed on the learned potential PET-MAD, and PBEsol then relaxed its atoms and its cell. The disorder is frozen in, and wasn't annealed. We didn't calculate whether the crystal would hold so much, or would hold it in this form, so a real film may instead have other defects, clusters or a second phase.", "our tests": "We compared about 680 of our results with about 3 defects for each 100 sites, in PBEsol, with the dilute limit by another method and program, which they needn't match exactly. In hosts with ample carriers, about 530 defects with no spin gave a median of 0.99 times that limit, with four fifths between 0.78 and 1.22 times, and all between 0.3 and 2.5. Another 70 weak scatterers, whose limit is under 5 µΩ·cm, gave 0.8 to 2.3 times, and 34 that were run with spin 0.2 to 1.9. In semimetals and other hosts with few carriers, 46 gave 0.1 to 3.3 times. That leaves out the cases that we call unresolved and ten whose guests lay in another place, and no larger amount was compared. The functionals share these errors, so their spread is no bound on them.", "lab check": "This method narrowly passed its lab check on crystals. r²SCAN (or PBEsol, for three with moments) was off by a factor of 1.32 on average, where our limit for passing is 1.35, against the measured residual resistivities of 21 crystals with 2 to 26% of vacancies or solutes. It gave 0.6 to 1.3 times the measured value, but 3.5 times for one nitride whose perfect crystal is unstable. It put in the right order all ten pairs that differ only in amount, and whose measured values differ by over 20%. None had interstitials or exchanged atoms, and none was of NiAl, TiN, Ru, Mo, Rh or Ir.", "doubts": ["Some of these results are doubtful; see the notes after them."], "results": {"r²SCAN": {"the residual resistivity, in µΩ·cm": 9.7, "the same from each cell alone, µΩ·cm": [10.1, 9.7, 9.4], "the same from η of 0.2 to 0.6 eV, µΩ·cm": 11.8, "the same for the perfect crystal, which should give zero, µΩ·cm": 0.1, "states at the Fermi level, per eV and atom": 0.33, "the perfect crystal's states there": 0.28}, "PBEsol": {"the residual resistivity, in µΩ·cm": 8.9, "the same from each cell alone, µΩ·cm": [8.8, 9.2, 8.6], "the same from η of 0.2 to 0.6 eV, µΩ·cm": 10.7, "the same for the perfect crystal, which should give zero, µΩ·cm": 0.1, "states at the Fermi level, per eV and atom": 0.34, "the perfect crystal's states there": 0.29}, "LDA": {"the residual resistivity, in µΩ·cm": 8.9, "the same from each cell alone, µΩ·cm": [8.7, 9.3, 8.6], "the same from η of 0.2 to 0.6 eV, µΩ·cm": 10.7, "the same for the perfect crystal, which should give zero, µΩ·cm": 0.1, "states at the Fermi level, per eV and atom": 0.34, "the perfect crystal's states there": 0.29}}, "the methods' range, as % of their mean": 9, "the resistivity over the number of defects for each 100 of all the sites, µΩ·cm": {"r²SCAN": 0.81, "PBEsol": 0.74, "LDA": 0.74}, "each element's rough share of the states at the Fermi level within the atoms' spheres, in r²SCAN, %": {"Hf": 44, "N": 14, "Ti": 42}, "the relaxed cells, in PBEsol": {"density, g/cm³": 12.3, "the perfect crystal's density, g/cm³": 14.1, "swelling over the perfect crystal with as many sites, % by volume (unsure by 0.5 points or more)": -3.6, "the largest principal strain of any cell against the perfect crystal, at equal volumes, % (unsure by up to 2 points)": 0.2, "rms move of the atoms from their sites, Å": 0.04, "shortest and typical distance from an atom of the first element to the nearest of the second, Å": {"Ti–Ti": [2.98, 3.04], "Ti–Hf": [3.02, 3.06], "Ti–N": [2.1, 2.16], "Hf–Hf": [3.06, 3.1], "Hf–N": [2.14, 2.2], "N–N": [3.04, 3.1]}}, "the first cell": {"vectors, Å": [[6.656, -8.873, 6.659], [-11.081, -6.642, 0.004], [4.442, -6.652, -11.1]], "atoms, Å": [["N", -2.24, -17.75, -4.46], ["N", -2.2, -8.85, -8.87], ["N", 6.65, -15.49, -2.23], ["N", 8.84, -13.31, -2.24], ["N", 0.01, -17.73, -2.22], ["N", 2.22, -11.05, -6.65], ["N", 4.44, -8.88, -6.67], ["N", -4.43, -13.31, -6.67], ["N", 0.0, -15.51, -4.42], ["N", 2.26, -13.29, -4.4], ["N", 4.48, -11.12, -4.44], ["N", -4.41, -15.56, -4.45], ["N", 2.24, -15.5, -2.19], ["N", 4.45, -13.31, -2.22], ["N", 6.66, -11.13, -2.25], ["N", -2.19, -15.53, -2.25], ["N", -4.41, -8.85, -6.65], ["N", 4.43, -15.51, 0.01], ["N", 6.63, -13.32, -0.04], ["N", -2.2, -17.75, -0.01], ["N", -2.2, -11.07, -6.65], ["N", 0.01, -8.87, -6.67], ["N", 2.21, -6.68, -6.66], ["N", -6.63, -11.08, -6.66], ["N", -2.2, -13.31, -4.43], ["N", -0.01, -11.08, -4.45], ["N", 2.23, -8.87, -4.46], ["N", 4.43, -6.66, -4.44], ["N", -4.4, -11.08, -4.45], ["N", 0.05, -13.3, -2.22], ["N", 2.24, -11.12, -2.23], ["N", 4.45, -8.89, -2.24], ["N", -4.41, -13.3, -2.23], ["N", 0.05, -15.5, 0.01], ["N", 2.24, -13.33, -0.02], ["N", 4.44, -11.13, -0.01], ["N", -4.41, -15.53, -0.01], ["N", -4.4, -6.65, -4.46], ["N", 4.44, -13.33, 2.19], ["N", 6.66, -11.11, 2.23], ["N", -2.18, -15.52, 2.24], ["N", -2.2, -8.86, -4.44], ["N", -0.01, -6.66, -4.45], ["N", 2.22, -4.46, -4.42], ["N", -6.64, -8.87, -4.4], ["N", -2.21, -11.08, -2.26], ["N", 0.0, -8.87, -2.25], ["N", 2.22, -6.64, -2.24], ["N", -6.65, -11.05, -2.2], ["N", -2.17, -13.3, 0.0], ["N", 0.02, -11.12, 0.0], ["N", 2.23, -8.88, 0.0], ["N", 4.44, -6.61, 0.0], ["N", -4.46, -11.07, -0.01], ["N", 0.03, -13.31, 2.23], ["N", 2.23, -11.1, 2.24], ["N", 4.44, -8.87, 2.24], ["N", -4.43, -13.3, 2.24], ["N", -6.65, -6.64, -2.21], ["N", 2.2, -13.29, 4.41], ["N", 4.43, -11.08, 4.44], ["N", -4.42, -15.53, 4.44], ["N", -4.46, -8.85, -2.24], ["N", -2.22, -6.64, -2.26], ["N", 0.01, -4.41, -2.23], ["N", -8.86, -8.86, -2.19], ["N", -2.24, -8.87, -0.01], ["N", 0.01, -6.63, -0.01], ["N", 2.24, -4.4, 0.01], ["N", -6.69, -8.85, -0.01], ["N", -2.22, -11.09, 2.23], ["N", 0.01, -8.87, 2.25], ["N", 2.22, -6.62, 2.26], ["N", -6.68, -11.07, 2.24], ["N", -2.19, -13.32, 4.44], ["N", 0.04, -11.11, 4.44], ["N", 2.23, -8.87, 4.47], ["N", 4.43, -6.63, 4.47], ["N", -0.01, -17.73, -6.66], ["N", -6.65, -4.45, 0.01], ["N", 6.67, -17.7, -4.45], ["N", 8.85, -15.48, -4.43], ["N", -0.01, -19.96, -4.43], ["N", -4.47, -6.64, 0.0], ["N", -2.22, -4.41, 0.0], ["N", 0.03, -2.21, -0.02], ["N", -8.85, -6.67, 0.01], ["N", -4.45, -8.85, 2.22], ["N", -2.22, -6.64, 2.23], ["N", 0.03, -4.42, 2.23], ["N", -4.43, -15.53, -8.9], ["N", 2.23, -15.51, -6.64], ["N", 4.46, -13.31, -6.62], ["N", 6.68, -11.1, -6.65], ["N", -2.21, -15.53, -6.66], ["N", 2.22, -17.73, -4.42], ["N", 4.48, -15.5, -4.41], ["N", 6.66, -13.3, -4.41], ["N", -2.21, -13.31, -8.89], ["N", 0.0, -11.07, -8.87], ["N", 2.23, -8.85, -8.87], ["N", 4.43, -6.66, -8.88], ["N", -4.43, -11.08, -8.86], ["N", 0.0, -13.28, -6.65], ["Ti", 6.66, -15.47, -4.43], ["Ti", 8.8, -13.29, -4.44], ["Ti", -2.25, -17.73, -6.57], ["Ti", 4.5, -13.31, -4.41], ["Ti", 6.7, -11.14, -4.42], ["Ti", 6.66, -13.31, -2.3], ["Ti", 0.03, -11.07, -6.63], ["Ti", 2.2, -8.87, -6.63], ["Ti", -2.22, -15.57, -4.48], ["Ti", 2.24, -13.33, -2.17], ["Ti", 2.26, -15.43, 0.0], ["Ti", 4.43, -13.35, 0.0], ["Ti", -4.41, -11.1, -6.62], ["Ti", -2.21, -11.09, -4.51], ["Ti", 2.23, -6.67, -4.48], ["Ti", 0.05, -13.33, -0.05], ["Ti", -2.25, -6.61, -4.5], ["Ti", 0.03, -13.28, 4.5], ["Ti", 2.19, -11.1, 4.47], ["Ti", -6.66, -8.87, -2.14], ["Ti", 0.02, -2.22, -2.2], ["Ti", -6.69, -11.04, 0.0], ["Ti", 2.26, -4.41, 2.16], ["Ti", -8.81, -8.88, -0.02], ["Ti", -6.68, -6.65, -0.05], ["Hf", 6.69, -13.26, -6.59], ["Hf", 2.27, -19.97, -4.47], ["Hf", 4.48, -17.73, -4.46], ["Hf", -0.01, -13.28, -8.87], ["Hf", 2.21, -11.06, -8.85], ["Hf", 4.46, -8.88, -8.88], ["Hf", -0.04, -15.54, -6.63], ["Hf", 2.23, -13.28, -6.64], ["Hf", 4.46, -11.09, -6.63], ["Hf", -0.03, -17.73, -4.45], ["Hf", 2.26, -15.48, -4.42], ["Hf", 0.01, -19.96, -2.22], ["Hf", 2.24, -17.74, -2.18], ["Hf", 4.45, -15.45, -2.21], ["Hf", -4.41, -13.3, -8.89], ["Hf", -2.21, -11.09, -8.85], ["Hf", 0.02, -8.86, -8.86], ["Hf", 2.19, -6.63, -8.91], ["Hf", -4.38, -15.58, -6.63], ["Hf", -2.21, -13.26, -6.62], ["Hf", 4.42, -6.66, -6.64], ["Hf", -0.01, -13.29, -4.45], ["Hf", 2.23, -11.11, -4.45], ["Hf", 4.42, -8.87, -4.47], ["Hf", -2.24, -17.76, -2.27], ["Hf", 0.04, -15.49, -2.19], ["Hf", 4.46, -11.17, -2.25], ["Hf", 0.05, -17.74, 0.0], ["Hf", 6.64, -11.13, -0.02], ["Hf", -2.23, -8.88, -6.63], ["Hf", 0.0, -6.63, -6.64], ["Hf", 2.2, -4.46, -6.65], ["Hf", -4.39, -13.28, -4.46], ["Hf", 0.01, -8.87, -4.49], ["Hf", -4.4, -15.54, -2.25], ["Hf", -2.19, -13.3, -2.23], ["Hf", 0.01, -11.11, -2.22], ["Hf", 2.22, -8.85, -2.24], ["Hf", 4.43, -6.64, -2.22], ["Hf", -2.19, -15.51, 0.01], ["Hf", 2.23, -11.15, -0.02], ["Hf", 4.45, -8.87, 0.0], ["Hf", -2.2, -17.73, 2.25], ["Hf", 0.04, -15.51, 2.21], ["Hf", 2.23, -13.32, 2.2], ["Hf", 4.45, -11.11, 2.23], ["Hf", -6.64, -11.08, -4.45], ["Hf", -4.41, -8.86, -4.46], ["Hf", -0.01, -4.45, -4.44], ["Hf", -4.44, -11.06, -2.21], ["Hf", -2.22, -8.86, -2.25], ["Hf", 0.01, -6.65, -2.25], ["Hf", 2.24, -4.39, -2.2], ["Hf", -4.44, -13.29, 0.0], ["Hf", -2.19, -11.1, 0.0], ["Hf", 0.0, -8.86, 0.0], ["Hf", 2.24, -6.62, 0.03], ["Hf", -4.42, -15.53, 2.24], ["Hf", -2.17, -13.31, 2.22], ["Hf", 0.03, -11.12, 2.23], ["Hf", 2.22, -8.88, 2.24], ["Hf", 4.42, -6.61, 2.22], ["Hf", -2.17, -15.56, 4.48], ["Hf", 4.42, -8.89, 4.48], ["Hf", -4.47, -6.65, -2.22], ["Hf", -2.22, -4.41, -2.24], ["Hf", -4.49, -8.86, -0.02], ["Hf", -2.22, -6.64, 0.0], ["Hf", 0.03, -4.39, -0.01], ["Hf", -4.47, -11.07, 2.21], ["Hf", -2.21, -8.86, 2.22], ["Hf", 0.02, -6.63, 2.23], ["Hf", -4.47, -13.27, 4.47], ["Hf", -2.18, -11.09, 4.46], ["Hf", 0.04, -8.87, 4.49], ["Hf", -4.46, -4.42, -0.05], ["Hf", -2.24, -2.19, -0.03], ["Hf", 0.0, -0.02, -0.02], ["Hf", -6.69, -8.9, 2.18]]}, "notes_on_the_results": {"doubts": ["In r²SCAN, PBEsol and LDA a higher range of η moves the value by over 20%.", "Spin–orbit coupling, which these values lack, could matter for so weak a scatterer, as the cells have 5d atoms. We haven't sized it here, but in our other runs it raised some such defects' resistivities in other hosts by half or more."]}, "run_times": ["relaxations with the learned potential PET-MAD, and not DFT, 4 runs (208 atoms): 17 to 22 s each on 4 vCPUs (AMD EPYC, Intel Xeon).", "PBEsol relaxation, in VASP, 4 runs (208 atoms): 1,002 to 2,811 s each on 32 vCPUs (AMD EPYC, Intel Xeon).", "r²SCAN single point with optical matrix elements, in VASP, 6 runs (208 atoms): 1,180 to 4,671 s each on 32 vCPUs (AMD EPYC, Intel Xeon).", "PBEsol single point with optical matrix elements, in VASP, 6 runs (208 atoms): 1,221 to 3,511 s each on 32 vCPUs (AMD EPYC, Intel Xeon).", "LDA single point with optical matrix elements, in VASP, 6 runs (208 atoms): 1,172 to 2,825 s each on 32 vCPUs (AMD EPYC, Intel Xeon)."]}